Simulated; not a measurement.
{"formula": "Y3TaO7", "space_group": "C222_1", "property": "point defect", "of": {"defect": "Y vacancy", "site": ["Y", "4a", -0.0324, 0, 0]}, "method": {"name": "HSE06 supercell at one k-point, with the atoms held where r²SCAN left them after a search in PBEsol, and corrected for its size", "program": "VASP 6.6.1, with our DFT code for the band gap and the permittivities, and pydefect 0.10.1 for the correction", "known_error": "This sort of defect wasn't checked systematically, but donors' levels deeper than 0.1 eV were 0.3 eV from measured ones on average, and anion vacancies' 0.5 eV; it binds localised holes less deeply than our study in r²SCAN, by up to 2 eV in the widest gaps."}, "notes": ["The remaining notes are on the crystal's structure and ground state.", "In a wide-gap oxide of Ti, V, Nb, Ta, Mo or W, the gap in r²SCAN is typically 0 to 15% below the measured edge of absorption, by our tests."], "caution": "Some of these results are doubtful; see the notes after them.", "values": {"stable_charges": null, "transition_levels": null}, "structure": {"cell": {"a": 7.505, "b": 10.491, "c": 7.432}, "sites": [["Y", "4a", -0.0324, 0, 0], ["Y", "8c", 0.2328, 0.2675, 0.2579], ["Ta", "4a", 0.4982, 0, 0], ["O", "4b", 0, 0.1396, 0.25], ["O", "4b", 0, 0.433, 0.25], ["O", "4b", 0, 0.8712, 0.25], ["O", "8c", 0.1804, 0.3717, 0.5425], ["O", "8c", 0.2046, 0.3772, 0.9755]], "relaxed_in": "r²SCAN", "starting_structure": "a measured one from the Crystallography Open Database"}, "ground_state": {"method": "r²SCAN", "program": "our DFT code", "energy_above_hull_meV_per_atom": 0, "magnetic_order": "none"}, "notes_on_the_results": {"notes": ["Charges from +3 to −3 were calculated, in a supercell of 66 atoms whose images lie 9.8 Å apart. There, at one mean-value k-point, away from Γ, VASP relaxed 60 defect structures with PBEsol, and then, with r²SCAN, the best at each charge that the defect held. A relaxation stops, often at its first step in the second functional, once it is predicted to gain under 4 meV more in the first or 8 meV in the second, and that gain is counted. One that runs out of steps may have up to 50 meV left. The size correction (after Kumagai and Oba) uses a static permittivity of 22 to 24 by axis. Of two sites it is on the one that is lowest at a charge of −3, by 0.40 eV in PBEsol. Its other charges were started only there, and on another site its levels may differ.", "VASP then ran HSE06 on eight of the defect's structures and on the perfect cell, with the atoms held. Those are the states that were stable in r²SCAN or might become so, and the hybrid hasn't tested any other charge. The valence-band top is the perfect cell's highest level, moved by r²SCAN's step from its k-point to the true top, and the gap of 5.1 eV is HSE06's by our DFT code. These values leave out spin–orbit coupling, which narrows the ground state's gap by 0.07 eV.", "Its levels in HSE06 aren't settled, since not every run finished soundly.", "Counting from the valence-band top, the study from r²SCAN's energies, in the same gap, has (+3/+2) at 0.10 eV; (+2/0) at 0.79 eV; (0/−2) at 1.11 eV; (−2/−3) at 1.38 eV. That study's energy at a charge of −2 isn't plain r²SCAN's, whose self-interaction tends to spread a carrier. The trapped hole's energy is taken from its orbital, as calculated in the same structure without that carrier. Not all of that study's levels are settled.", "These further numbers aren't settled. By HSE06's own states, at +3, +2, +1, 0, −1, −2 and −3, (+2/+1) lies 0.69 eV above the valence-band top, (+1/0) lies 0.73 eV above the valence-band top, the metastable (−2/−3) lies 1.13 eV above the valence-band top and (0/−3) lies 1.28 eV above the valence-band top.", "Another form of this crystal is 1 meV per atom lower, so this one may be unstable to a distortion that this supercell can't hold."]}, "run_times": {"this_property": ["Our DFT code, r²SCAN single point (22 atoms, 36 k-points): 15 s on 4 vCPUs (AMD EPYC).", "Our DFT code, HSE06 single point with band energies (22 atoms, 3×3×3 k-mesh, bands at 4 k-points): 82 s on 16 vCPUs (AMD EPYC).", "Our DFT code, r²SCAN single point with band energies (22 atoms, 64 k-points, bands at 4 k-points): 20 s on 4 vCPUs (AMD EPYC).", "Our DFT code, r²SCAN DFPT Γ-point phonons, permittivity and Born charges with their ground state (22 atoms, 36 k-points, further k-points of its own for the field's response): 81 s on 16 vCPUs (AMD EPYC).", "pydefect, finite-size charge corrections, 83 runs: 1 to 4 s each on 4 vCPUs, summing to 3.3 min.", "Its runs, timed or not, include those on the perfect crystal, and the semilocal search for the defect's structures."]}}